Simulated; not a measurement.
{"material": "amorphous Hf₃₇Zr₃₃Al₃₀ oxynitride with 15% N", "family": "amorphous high-κ oxides", "design": {"base": "Zr", "second": "Hf", "second_percent": 37, "third": "Al", "third_percent": 30, "fourth": null, "fourth_percent": 0, "nitrogen": 15}, "nominal_atomic_percent": {"Al": 11.03, "Hf": 13.6, "N": 9.49, "O": 53.76, "Zr": 12.13}, "method": "The learned potential PET-MAD-S 1.6 cooled 6 melts of about 99 atoms (starting temperature 4200 to 4400 K) at 93 to 98 K/ps, with its pressure corrected to DFT's, to 45% of their starting temperature, and then to 300 K in a few ps. r²SCAN+rVV10 then relaxed each glass's atoms and volume at 0 K. Springs kept the hot anions from pairing. So fast a quench leaves more disorder than a real glass has, and the composition may really crystallise or unmix. VASP then calculated the cells in r²SCAN+rVV10 at one k-point, without spin. A cell counts as relaxed if no force is over 0.15 eV/Å. A learned potential proposes how the ions follow a strain or a field, and directions in which it slides are pinned. That can leave one cell's modulus a fifth too high. The moduli are Voigt's averages, an upper bound. Neighbours are counted within 1.32 times the cation's usual distance to its three nearest anions, and their means are over the cations. The mean bond length averages each kind of bond's median. The formation energy is from the elements' crystals and molecules, whose runs had their own cutoff and k-meshes, with no correction. The electrons' responses are plain r²SCAN's. The spectrum is of independent electrons on a finer mesh, with the empty bands raised by HSE06's shift. Tauc's line is fitted where α is 30,000 to 200,000 per cm, and no gap is given where it ends well below the cells' lowest transitions. The index is at 633 nm, from ε∞ in a finite field, with that spectrum's dispersion.", "check_against_measurements": {"summary": "Against measurements on dense films and bulk glasses of oxides and oxynitrides, this method's mean error, and its root-mean-square error in a change, were: density 1% low and 5% (45 cases); Young's modulus 18% low and 21% (29 cases); index 1% high and 3% (34 cases); dielectric constant κ 3% low and 37% (76 cases); Tauc gap 13% low and 23% (31 cases, and 1 with no value). Over amorphous materials of all sorts, they were 1% high and 2% for 50 bond lengths, and 1% high and 13% for 53 coordination numbers. No formation energy or thermal conductivity was compared.", "properties": {"density": {"bar": "met", "least_change_taken_as_resolved": "12%"}, "Young's modulus": {"bar": "missed, with an error in a change of 21% (23% among films), against a bar of 11% and 64% for predicting no change", "least_change_taken_as_resolved": "26%"}, "refractive index": {"bar": "missed, with an error in a change of 4.1% among films, against a bar of 3.5% and 19% for predicting no change", "least_change_taken_as_resolved": "7%"}, "dielectric constant κ": {"bar": "missed, with an error in a change of 37% (45% among films), against a bar of 15% and 90% for predicting no change", "least_change_taken_as_resolved": "57%"}, "Tauc gap": {"bar": "missed, with an error in a change of 23%, against a bar of 9% and 39% for predicting no change", "least_change_taken_as_resolved": "26%"}, "mean bond length": {"bar": "missed, with an error in a change of 2.7% among films, against a bar of 2% and 22% for predicting no change", "least_change_taken_as_resolved": "4%"}, "mean coordination number": {"bar": "missed, with an error in a change of 13% (15% among films), against a bar of 10% and 69% for predicting no change", "least_change_taken_as_resolved": "17%"}}}, "known_limit": "In the comparison with measurements, five of nine films with much La or Zr had a calculated κ of 1.6 to 1.8 times the measured one, though two of LaLuO₃ had a third too little. So a rise in κ that comes from adding either may not be real.", "density_g_per_cm3": {"mean": 6.651, "standard_error": 0.053, "cells": 6}, "youngs_modulus_gpa": {"mean": 149.548, "standard_error": 3.307, "cells": 6}, "refractive_index": {"mean": 2.14, "standard_error": 0.011, "cells": 4}, "static_dielectric_constant": {"mean": 19.764, "standard_error": 0.903, "cells": 4}, "tauc_gap_ev": {"mean": 4.162, "standard_error": 0.123, "cells": 4}, "mean_coordination": {"mean": 5.734, "standard_error": 0.062, "cells": 6}, "mean_bond_length_angstrom": {"mean": 2.055, "standard_error": 0.002, "cells": 6}, "formation_energy_ev_per_atom": {"mean": -3.237, "standard_error": 0.009, "cells": 6}, "reuss_lower_bound_on_youngs_modulus_gpa": 132.952, "neighbours": {"Al": {"N": {"number": 0.652, "median_distance_angstrom": 1.854}, "O": {"number": 3.833, "median_distance_angstrom": 1.797}}, "Hf": {"N": {"number": 1.112, "median_distance_angstrom": 2.134}, "O": {"number": 5.138, "median_distance_angstrom": 2.123}}, "N": {"Al": {"number": 0.768, "median_distance_angstrom": 1.854}, "Hf": {"number": 1.589, "median_distance_angstrom": 2.134}, "Zr": {"number": 1.429, "median_distance_angstrom": 2.133}}, "O": {"Al": {"number": 0.793, "median_distance_angstrom": 1.797}, "Hf": {"number": 1.288, "median_distance_angstrom": 2.123}, "Zr": {"number": 1.172, "median_distance_angstrom": 2.142}}, "Zr": {"N": {"number": 1.111, "median_distance_angstrom": 2.133}, "O": {"number": 5.194, "median_distance_angstrom": 2.142}}}, "spectrum": {"note": "Near and below the gap it includes the defect states that so fast a quench leaves.", "photon_energy_ev": [3.2, 3.7, 4.2, 4.7, 5.2, 5.7, 6.2, 6.7, 7.2], "epsilon_2": [0.0, 0.0, 0.012, 0.354, 1.067, 2.02, 2.939, 3.658, 4.578]}, "notes_on_the_results": {"remarks": ["HSE06's highest filled and lowest empty levels at Γ, which may be a defect's, lie 4.23, 4.05, 3.88, 4.36 eV apart in the cells. It puts the six levels on each side of the gap 0.96 eV further apart, on average, than r²SCAN does.", "Tauc's line is fitted to the cells' mean r²SCAN spectrum of independent electrons, raised by that much, where α is 30,000 to 200,000 cm⁻¹. α first reaches 10,000 cm⁻¹ at 4.55 eV and 100,000 cm⁻¹ at 5.20 eV.", "The cells' own indices are 2.112, 2.137, 2.148, 2.163, and those cells' mean density is 6.649 g/cm³."]}, "run_times": ["melt and quench on the learned potential PET-MAD-S 1.6 (with VASP's single points, to correct its pressure), 6 runs (98 to 103 atoms): 4,944 to 9,598 s each on 4 vCPUs (AMD EPYC).", "r²SCAN+rVV10 relaxation in VASP, 6 runs (98 to 103 atoms): 290 to 956 s each on 16 vCPUs (AMD EPYC).", "r²SCAN response to a field in VASP, 4 runs (98 atoms): 1,344 to 1,897 s each on 16 vCPUs (AMD EPYC, Intel Xeon).", "r²SCAN+rVV10 force constants in VASP, 4 runs (98 atoms): 437 to 934 s each on 16 vCPUs (AMD EPYC, Intel Xeon).", "r²SCAN+rVV10 elastic constants in VASP, 6 runs (98 to 103 atoms): 635 to 1,197 s each on 16 vCPUs (AMD EPYC, Intel Xeon).", "HSE06 levels in VASP, 4 runs (98 atoms): 138 to 516 s each on 16 vCPUs (AMD EPYC, Intel Xeon).", "r²SCAN optical spectrum in VASP, 4 runs (98 atoms): 402 to 722 s each on 16 vCPUs (AMD EPYC, Intel Xeon)."]}